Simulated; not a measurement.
{"formula": "CsNpBS4", "space_group": "P2_1/m", "property": "orbital make-up of the electronic states", "method": {"name": "r²SCAN, with Löwdin's projections of the states", "program": "our DFT code", "known_error": "In our tests on 61 crystals, our DFT code and VASP agreed within 0.05 eV on a centre and 1 point on a share nine times in ten, but another choice of orbitals often changes a share by 10 to 60% of itself, and typically moves a centre by 0.1 eV, or by 0.3 for an early metal's d and 0.7 for a metal's p."}, "notes": ["Our DFT code projects the states on free atoms' orbitals, made orthogonal by Löwdin's method, and our own script averages over energy, so counts and shares are approximate.", "A shell's centre is the mean energy of the middle 80% of its filled states, over all its element's atoms, and its marks are the means around their 10% and 90% points. Its count includes its share of the bonds, so a formally empty shell has one too.", "Energies are from the valence-band top, and states are counted down to −12 eV, or −17 for Cs 5p, Np 6d, B 2p and S 3p. A shell may have gaps between its marks, so its centre is a mean and needn't be a level. Weight in a distant band can pull a mark far out, and the centre too.", "In reality the 5f states of Np are much changed by spin–orbit coupling and by correlation, which are left out, so their figures are only a rough guide.", "The shares of the highest filled and the lowest empty state are means over any states that are degenerate with them. Those within 0.3 eV can differ, since a flatter band nearby can outweigh that state.", "The rest of the states lies in shells that aren't named, such as most elements' outer s, or in no orbital, as between the atoms. Most metals' empty p shells aren't projected on, so their neighbours' counts and shares take in part of that weight.", "The empty d shell of Cs isn't projected on, so the other atoms' shares take in part of that weight.", "The d shell of Np is wide enough to take in part of the neighbours' states, so its weight in the filled states can be too high.", "These states are calculated without spin–orbit coupling, which would split Cs 5p.", "The remaining notes are on the crystal's structure and ground state.", "A partly filled 5f shell has several states in r²SCAN, and a calculation can end in one that is up to 0.1 eV per atom above the lowest, with another gap and another ranking of the magnetic orders.", "The ground state's moments on neptunium are the spins alone, without the orbital moments that spin–orbit coupling brings. The real moments on neptunium, and their order, may be quite different, or they may vanish.", "r²SCAN puts the filled 5f levels of neptunium too high and the empty ones too low, so the real gap may be much wider than r²SCAN's.", "r²SCAN can choose the wrong magnetic order, or give one to a crystal that really has none."], "caution": "The crystal's structure or ground state is in some doubt; see the notes after the results.", "structure": {"cell": {"a": 6.036, "b": 6.41, "c": 9.234, "beta": 106.06}, "sites": [["Cs", "2e", 0.2295, 0.25, 0.4345], ["Np", "2e", 0.6886, 0.25, 0.9539], ["B", "2e", 0.1485, 0.25, 0.8359], ["S", "2e", 0.1582, 0.25, 0.0479], ["S", "2e", 0.8395, 0.25, 0.7077], ["S", "4f", 0.3191, 0.0072, 0.8005]], "relaxed_in": "r²SCAN", "starting_structure": "a calculated one from the Alexandria database"}, "values": {"filled_shells": {"Cs 5p": {"electrons_per_atom": 6.0, "centre_eV": -8.07, "lower_mark_eV": -8.2, "upper_mark_eV": -7.7}, "Np 6d": {"electrons_per_atom": 2.2, "centre_eV": null, "lower_mark_eV": null, "upper_mark_eV": -1.3}, "Np 5f": {"electrons_per_atom": 3.9, "centre_eV": -1.04, "lower_mark_eV": -2.2, "upper_mark_eV": -0.4}, "B 2p": {"electrons_per_atom": 2.3, "centre_eV": null, "lower_mark_eV": null, "upper_mark_eV": -2.9}, "S 3p": {"electrons_per_atom": 4.5, "centre_eV": -2.4, "lower_mark_eV": -5.1, "upper_mark_eV": -0.7}}, "shares_within_0.3_eV_of_the_valence_band_top_percent": {"S 3p": 54, "Np 5f": 40, "Np 6d": 3, "B 2p": 1, "the rest": 2}, "shares_within_0.3_eV_of_the_conduction_band_bottom_percent": {"Np 5f": 88, "S 3p": 8, "Np 6d": 2, "the rest": 2}, "shares_of_the_highest_filled_state_percent": {"S 3p": 63, "Np 5f": 30, "Np 6d": 4, "the rest": 3}, "shares_of_the_lowest_empty_state_percent": {"Np 5f": 94, "S 3p": 3, "Np 6d": 2, "the rest": 1}, "other_spins_edge_below_the_valence_band_top_eV": 0.14, "other_spins_edge_above_the_conduction_band_bottom_eV": 0.83, "top_and_bottom_have_opposite_spins": false}, "ground_state": {"method": "r²SCAN", "program": "our DFT code", "energy_above_hull_meV_per_atom": 26, "magnetic_order": "ferromagnetic", "kind_of_order_is_decided_in_this_method": false}, "notes_on_the_results": {"notes": ["Part of Np 6d lies far down, among the s bands, which pull its lower mark down to −12.6 eV, and can pull its centre too, which comes out at −4.37 eV, so neither is given as a value.", "Part of B 2p lies far down, among the s bands, which pull its lower mark down to −12.4 eV, and can pull its centre too, which comes out at −6.80 eV, so neither is given as a value.", "The highest energy at which Cs 5p holds most of the states is −7.83 eV, and the next band begins 1.00 eV above that.", "The remaining notes are on the crystal's structure and ground state.", "The magnetic order is undecided, since the lowest states are too close to rank with confidence."]}, "run_times": {"this_property": ["Our DFT code, r²SCAN single point with density of states (14 atoms, 100 k-points, 630-point k-mesh for the density of states, spin-polarised): 2.4 min on 16 vCPUs (Intel Xeon)."]}}